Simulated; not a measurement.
{"formula": "KMnHfS3", "space_group": "Cmcm", "property": "magnetic ground state among collinear orders", "method": {"name": "r²SCAN", "program": "dft", "known_error": "On metals of V to Ni other than oxides and halides in our tests, it told rightly whether a magnet has a net moment or is an antiferromagnet in 82 of 96, made strong magnets' net moments 14% too large on average, and gave moments to 13 of 22 that have no magnetic order. Its competing phases and elements may have used any of our builds. Put on one zero, their energies agreed within 0.13 meV per atom in nine of ten, but about one magnetic run in fifty ended in another state."}, "notes": ["The moments are spins alone, and a site's is that within a sphere whose radius is about 0.4 of its atom's shortest bond.", "A label such as S1 counts that element's sites, in the structure's order.", "The values with spin–orbit coupling rest on a further run, with no atom moved and the spins started along c. All the others leave it out.", "Without a U, r²SCAN can turn an insulating sulfide or selenide with moments into a metal, as r²SCAN did GaV₄S₈ in our tests, though most such metals had no gap in HSE06 either.", "r²SCAN can give a metal moments that are too large, or that the real one lacks, and can choose the wrong order."], "caution": "Some of these results are doubtful; see the notes after them.", "structure": {"cell": {"a": 3.779, "b": 14.263, "c": 9.858}, "sites": [["K", "4c", 0, 0.2602, 0.25], ["Mn", "4c", 0, 0.5394, 0.25], ["Hf", "4a", 0, 0, 0], ["S", "4c", 0, 0.9397, 0.25], ["S", "8f", 0, 0.3785, 0.5473]], "relaxed_in": "r²SCAN", "starting_structure": "a calculated one from the Open Quantum Materials Database"}, "values": {"magnetic_order": "ferromagnetic", "kind_of_order_is_decided_in_this_method": false, "net_moment_μB_per_formula_unit": 4.0, "magnetisation_T": 0.35, "site_moments_μB": {"Mn": 3.67, "Hf": -0.18, "S1": 0.07, "S2": 0.04}, "spin_polarisation_at_fermi_level_percent": -100, "whole_band_gap_of_the_insulating_spin_eV": 1.18, "with_spin_orbit": {"sizes_of_spin_moments_μB": {"Mn": 3.67, "Hf": 0.18}, "net_spin_moment_μB_per_formula_unit": 4.0}, "without_it_on_the_same_k_points": {"sizes_of_spin_moments_μB": {"Mn": 3.67, "Hf": 0.19}, "net_spin_moment_μB_per_formula_unit": 4.0}, "list_of_orders": [{"order": "parallel spins", "energy_meV_per_magnetic_atom": 0}, {"order": "spins opposed in none of the Mn–Mn pairs at 3.78 Å, none at 5.06 Å and all at 7.38 Å", "energy_meV_per_magnetic_atom": 0.7}, {"order": "spins opposed in all of the Mn–Mn pairs at 3.78 Å, all at 5.06 Å and half at 7.38 Å", "energy_meV_per_magnetic_atom": 34}, {"order": "spins opposed in all of the Mn–Mn pairs at 3.78 Å, half at 5.06 Å and half at 7.38 Å", "energy_meV_per_magnetic_atom": 90}]}, "ground_state": {"method": "r²SCAN", "program": "dft", "energy_above_hull_meV_per_atom": 34}, "notes_on_the_results": {"notes": ["By their coarse meshes of k-points, the list's energies can be several meV off.", "The polarisation is averaged over about 0.1 eV, and is negative since it favours the minority spin.", "The magnetic order is undecided, since the lowest states are too close to rank with confidence. One of them has opposed spins and no net moment, and the values are for another. The pairs that S bridges at over 140° are Hf–S–Hf at 4.93 Å (141°), all parallel.", "This is the lowest state found from ten collinear starts. The list's distances and energies, per Mn, are from rougher runs with fewer k-points, on the structure relaxed from parallel spins. With the full k-points, and relaxed only where that promised a gain, the best other state lies 0.5 meV per Mn higher. The list leaves out further states, from +95 up.", "It is a half-metal, with its gap in the majority spin."]}}